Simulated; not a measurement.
{"formula": "YbReO3", "space_group": "Pnma", "property": "relaxed structure and formation energy", "method": {"name": "r²SCAN", "program": "dft", "known_error": "On oxides and halides in our tests, it missed measured formation enthalpies by 0.07 eV per atom and volumes by 1% on average. Its competing phases and elements may have used any of our builds. Put on one zero, their energies agreed within 0.13 meV per atom in nine of ten, but about one magnetic run in fifty ended in another state."}, "notes": ["The values with spin–orbit coupling rest on a further run, with no atom moved and the spins started along c. All the others leave it out.", "The hull is built from a list of measured and predicted phases of these elements, in the same method. Most of those were relaxed by a learned potential and then loosely by DFT, which in a few left the potential's cell as it was.", "In our tests the cohesive energies of 22 transition metals missed by 0.4 eV per atom on average, and a compound carries its elements' errors in proportion.", "A label such as O1 counts that element's sites, in the structure's order.", "The formation energy is relative to fcc Yb, hcp Re and O₂ molecules.", "Our list of phases has no other structure of this formula, so none was compared.", "r²SCAN binds trivalent Yb too weakly, by about 0.6 eV for each Yb atom beyond its usual error, and divalent YbCl₂ by 0.4, in our tests against measurement.", "With spin–orbit coupling a gap in r²SCAN is usually too narrow, so it needn't be nearer the real one than the gap without.", "The magnetic orders were compared without spin–orbit coupling, which is strong on Re, and can change which is lowest.", "r²SCAN can choose the wrong magnetic order, or give one to a crystal that really has none."], "structure": {"cell": {"a": 5.741, "b": 7.708, "c": 5.278}, "sites": [["Yb", "4c", 0.0707, 0.25, 0.472], ["Re", "4a", 0, 0, 0], ["O", "4c", 0.4616, 0.25, 0.6132], ["O", "8d", 0.2, 0.5543, 0.6897]], "relaxed_in": "r²SCAN", "before_relaxation": {"source": "a calculated one from the Open Quantum Materials Database", "space_group": "Pnma", "cell": {"a": 5.624, "b": 7.62, "c": 5.266}, "sites": [["Yb", "4c", 0.0684, 0.25, 0.4765], ["Re", "4a", 0, 0, 0], ["O", "4c", 0.472, 0.25, 0.6072], ["O", "8d", 0.2021, 0.5506, 0.694]]}}, "values": {"formation_energy_eV_per_atom": -2.311, "energy_above_hull_meV_per_atom": 207, "cohesive_energy_eV_per_atom": 5.93, "band_gap_eV": 0.23, "gap_is_direct": true, "least_direct_gap_eV": 0.23, "density_g_per_cm3": 11.58, "volume_Å3_per_atom": 11.68, "magnetic_order": "antiferromagnetic", "kind_of_order_is_decided_in_this_method": true, "net_moment_μB_per_formula_unit": 0.0, "formation_energy_with_spin_orbit_eV_per_atom": -2.305, "band_gap_with_spin_orbit_eV": 0.0, "dimensions_of_bonding": 3, "is_polar": false, "nearest_neighbours_Å": {"Re–O": 2.03, "Yb–O": 2.28}, "neighbours": {"Yb": "8 O at 2.28 to 2.72 Å [1 more O at 3.15 Å]", "Re": "6 O (2 at 2.03 and 4 at 2.04 Å) [ReO₆ octahedron]", "O1": "2 Re at 2.03 Å (143° apart) and 2 Yb at 2.28 and 2.36 Å", "O2": "2 Re at 2.04 Å (146° apart) and 3 Yb (1 at 2.33, 1 at 2.50 and 1 at 2.72 Å)"}, "shortest_distances_of_other_pairs_Å": {"Yb–Re": 3.13, "Yb–Yb": 3.71, "Re–Re": 3.85}, "lowest_mixture_of_other_formulas": [{"formula": "Yb5Re2O12", "space_group": "C2/m", "share_of_atoms": 0.76, "formation_energy_eV_per_atom": -2.924, "structure_is_by_analogy": true}, {"formula": "ReO2", "space_group": "Pbcn", "share_of_atoms": 0.18, "formation_energy_eV_per_atom": -1.644, "structure_is_from": "the Materials Project"}, {"formula": "Re", "share_of_atoms": 0.06}], "energy_above_that_mixture_meV_per_atom": 207}, "notes_on_the_results": {"notes": ["DFT reaches this structure both by itself and after a learned potential has taken the relaxation's first steps. No distortion of lower symmetry was looked for, except any that an order of spins or orbitals brings, so the crystal may be unstable against one.", "Through its 8 O, Yb shares faces with 2 Re, edges with 4 Yb and 4 Re, and corners with 6 Yb and 2 Re. Through its 6 O, Re shares faces with 2 Yb, edges with 4 Yb, and corners with 2 Yb and 6 Re (Re–O–Re 143 to 146°).", "The relaxed crystal is itself among the listed phases, one built by analogy.", "The band gap is direct, at the zone-boundary point k = (0, 0.5, 0.5). The valence bands are as high at a point near k = (0.02, 0.08, 0.3), to within 0.01 eV. r²SCAN puts ytterbium's filled 4f states too high, so the real gap may be much wider than r²SCAN's. Here k is in the reciprocal axes of the conventional cell.", "With spin–orbit coupling any gap is at most 0.05 eV."]}, "run_times": {"relaxation_and_ground_state": ["The learned potential PET-MAD, first guess at the structure, which DFT may not use (20 atoms): 17 s on 4 vCPUs (Intel Xeon).", "r²SCAN single point, 3 runs (20 atoms): from 14 s (120 k-points, light settings) to 36 s (54 k-points, spin-polarised) on 4 vCPUs (Intel Xeon), summing to 82 s.", "r²SCAN single point, 42 runs (spin-polarised): from 6 s (20 atoms, 120 k-points, light settings) to 77 s (40 atoms, 72 k-points, light settings) on 16 vCPUs, summing to 18 min.", "r²SCAN relaxation, 5 runs (spin-polarised): from 12 s (20 atoms, 72 k-points, 5 steps) to 94 s (40 atoms, 54 k-points, 10 steps) on 16 vCPUs (Intel Xeon), summing to 4.0 min.", "r²SCAN single point with band energies, 3 runs (20 atoms, spin-polarised): from 19 s (72 k-points, bands at 17 k-points) to 36 s (180 k-points, bands at 166 k-points) on 16 vCPUs (Intel Xeon), summing to 78 s.", "r²SCAN+SOC single point with band energies (20 atoms, 72 k-points, bands at 17 k-points): 61 s on 16 vCPUs (Intel Xeon).", "Together these used 6.6 vCPU-hours."]}}